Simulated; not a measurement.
{"formula": "Ta5W4Fe", "space_group": "P4/mmm", "property": "magnetic ground state among collinear orders", "method": {"name": "r²SCAN", "program": "dft", "known_error": "On metals of V to Ni other than oxides and halides in our tests, it told rightly whether a magnet has a net moment or is an antiferromagnet in 82 of 96, made strong magnets' net moments 14% too large on average, and gave moments to 13 of 22 that have no magnetic order. Its competing phases and elements may have used any of our builds. Put on one zero, their energies agreed within 0.13 meV per atom in nine of ten, but about one magnetic run in fifty ended in another state."}, "notes": ["The moments are spins alone, and a site's is that within a sphere whose radius is about 0.4 of its atom's shortest bond.", "A label such as Ta3 counts that element's sites, in the structure's order.", "The values with spin–orbit coupling rest on a further run, with no atom moved and the spins started along c. All the others leave it out.", "r²SCAN puts the magnetic metals Cr, Fe and Co too low in energy beside many of their compounds, so one that has been made can seem unstable, most of all where that element is among its competing phases.", "Plain r²SCAN's moments in the antiferromagnetic metals that we tested were about right where the measured ones are large, but 1 to 2 μB too high where those are about 2 μB or less. Plain r²SCAN also gives moments, small or large, to many metals that have no magnetic order."], "caution": "Some of these results are doubtful; see the notes after them.", "values": {"magnetic_order": "antiferromagnetic", "kind_of_order_is_decided_in_this_method": false, "net_moment_μB_per_formula_unit": 0.0, "site_moments_μB": {"Ta3": [0.24, -0.24], "Fe": [1.75, -1.75]}, "with_spin_orbit": {"sizes_of_spin_moments_μB": {"Ta": {"from": 0.0, "to": 0.24}, "Fe": 1.75}}, "without_it_on_the_same_k_points": {"sizes_of_spin_moments_μB": {"Ta": {"from": 0.0, "to": 0.24}, "Fe": 1.74}}, "list_of_orders": [{"order": "the ground state's order (spins opposed in none of the Fe–Fe pairs at 3.20 Å and all at 15.95 Å)", "energy_meV_per_magnetic_atom": -4.2}, {"order": "spins opposed in none of the Fe–Fe pairs at 3.20 Å and half at 15.95 Å", "energy_meV_per_magnetic_atom": -1.1}, {"order": "parallel spins", "energy_meV_per_magnetic_atom": 0}, {"order": "spins opposed in 1/4 of the Fe–Fe pairs at 3.20 Å and none at 15.95 Å", "energy_meV_per_magnetic_atom": 62}, {"order": "spins opposed in all of the Fe–Fe pairs at 3.20 Å and none at 15.95 Å", "energy_meV_per_magnetic_atom": 168}]}, "structure": {"cell": {"a": 3.207, "c": 15.907}, "sites": [["Ta", "1a", 0, 0, 0], ["Ta", "2g", 0, 0, 0.2041], ["Ta", "2g", 0, 0, 0.4059], ["W", "2h", 0.5, 0.5, 0.1016], ["W", "2h", 0.5, 0.5, 0.3056], ["Fe", "1d", 0.5, 0.5, 0.5]], "relaxed_in": "r²SCAN", "starting_structure": "a calculated one from the Alexandria database"}, "ground_state": {"method": "r²SCAN", "program": "dft", "energy_above_hull_meV_per_atom": 23}, "notes_on_the_results": {"notes": ["By their coarse meshes of k-points, the list's energies can be several meV off.", "The magnetic order is undecided, since the lowest states are too close to rank with confidence. One of them has a net moment of 0.6 μB per formula unit, and the values are for another. Spins are parallel out to 14.34 Å, and opposed in all of the Fe–Fe pairs at 15.91 Å and in none at 16.03 Å. The spins form alternating (001) layers, 15.9 Å apart.", "This is the lowest state found from 14 collinear starts. The list's distances and energies, per Fe, are from rougher runs with fewer k-points, on the structure relaxed from parallel spins. With the two compared states relaxed and with the full k-points, this state lies 3.2 meV per Fe below parallel spins. The list leaves out further states, from +98 up."]}}